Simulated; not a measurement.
{"material": "A free film of tetragonal (P4₂/nmc) HfO2 with (101) faces, 5 layers of cations thick, at its crystal's own lattice, with 4 × (O replaced by 2 F) on each face of the cell", "series": ["A free film of tetragonal (P4₂/nmc) HfO2 with (101) faces, 5 layers of cations thick, at its crystal's own lattice, with both faces ended alike. What changes is the ending.", "A free film of HfO2 with faces that come from the fluorite cube's {111}, 5 layers of cations thick, at its crystal's own lattice, with 4 × (O replaced by 2 F) on each face of the cell. What changes is the phase and its face.", "A free film of tetragonal (P4₂/nmc) HfO2 with (101) faces, 5 layers of cations thick, at its crystal's own lattice, with n × (O replaced by 2 F) on each face of the cell. What changes is the number n.", "A free film of a compound in the phase tetragonal (P4₂/nmc) with (101) faces, 5 layers of cations thick, at its crystal's own lattice, with 4 × (O replaced by 2 F) on each face of the cell. What changes is the compound.", "A free film of tetragonal (P4₂/nmc) HfO2 with (101) faces, at its crystal's own lattice, with 4 × (O replaced by 2 F) on each face of the cell. What changes is the thickness."], "method": "Plane-wave PAW DFT in VASP 6.6.1, with static nuclei and a 600 eV cutoff, on a neutral periodic film of Hf20O32F16 with 14 Å of vacuum and a dipole correction. It was cut from the crystal's r²SCAN+rVV10 structure (indexed on a cell of 3.565, 3.565 and 5.157 Å at 90.0°, 90.0° and 90.0°), with a face of 7.131 × 7.212 Å at 60.4°. Energies are on a 1×2 k-mesh that is shifted off Γ. Levels are on a 2×2 one with Γ, which can miss a band's edge, and so are HSE06's energies, as differences from r²SCAN+rVV10's. One-shot HSE06 is HSE06's energy and levels on r²SCAN+rVV10's orbitals, without self-consistency. There is no vibrational energy, substrate or electrode. The learned potential PET-MAD, with an electrostatic term of ours, relaxed 1594 arrangements of a face on 3 cuts of the crystal, with the inside held, and then 82 whole films. It also relaxed 41 starts made from the forms that like films take at another thickness or strain, in a smaller cell or in a like compound. With steps from PET-MAD, r²SCAN+rVV10 relaxed 14 structures, and this is the lowest that keeps the phase. The others ended +0.07, -0.11, +0.24, -0.26, +0.26, +0.32, +0.35, +0.37, +0.50, -0.83, -0.94, -0.94 and -0.94 eV from it. No larger cell was searched, and no other phase unless this film or a like one fell into it. Every atom was free, with no symmetry. The other functionals' values are single points on that structure and on its crystal's. By our own marks, a film keeps its phase if at most a twentieth of its middle layers' bonds break, as few are new, and as vectors they lie within 0.3 Å of the crystal's on average, and keep 40% of the differences between their lengths. A bond that moves by over 1.2 Å counts as broken.", "known_errors": ["We have no measured energy for this sort of ending.", "The crystals' ionisation energies in HSE06, one-shot or self-consistent, against 9 from photoemission on oxides and GaN: 7% off on average (our mark is 10%), and 3 are too large in size; the changes between them are 71% off (mark 50%), and 24 of 27 go the right way. This missed our marks.", "A search with twice the effort, from another seed, found a lower form, by over 0.02 J/m², in 3 of 34 films with an ending or moved ions that keep their phase. The largest gain was 0.09 J/m², or 8% of their mean surface energy.", "The records give the forms so found, but a film with no such start may have missed as much.", "In PBEsol, Quantum ESPRESSO's energies for each area differ from VASP's by 1.1% on average, in 82 of our bare films.", "On average over the 348 of our bare HfO2 films that had both, one-shot HSE06 differs from self-consistent HSE06 by 0.3% in the energy for each area, +0.05 eV (+0.6%) in the ionisation energy and +0.13 eV (+2.5%) in the gap.", "Another code, our DFT code, with its own PAW files, puts the polar, antipolar and tetragonal crystals' r²SCAN+rVV10 energies over the monoclinic's within 2.1 meV per cation of VASP's, and within 3.5%."], "doubts": ["It was cut through a plane of cations, which left at least one face grooved or stepped, with its outer plane only partly filled. Its layers here are equal groups of cations in order of their heights as cut, and one may span two planes.", "Some of these results are doubtful; see the notes after them."], "thickness_at_the_crystal's_density_nm": 1.47, "r²SCAN+rVV10_phase": "Of the 80 bonds that its middle has as cut, it has broken 2, and it has made 0 new. As vectors they lie 0.14 Å from the crystal's, and have 102% of the differences between their lengths. The coordination there is 6.9. So it keeps its phase. It is only metastable, as another film that was found lies 0.94 eV a cell (47 meV per cation) lower in r²SCAN+rVV10, at the same lattice. Of the 80 bonds that that one's middle has as cut, it has broken 10, and it has made 0 new. As vectors they lie 0.33 Å from the crystal's, and have 134% of the differences between their lengths. The coordination there is 6.3. So it has left its phase, as it was cut. Of the compound's crystals that we calculated, each turned and strained to fit, the nearest to its middle is tetragonal (P4₂/nmc), with the atoms a root-mean-square 0.25 Å off, and the next is cubic P-43m (the rhombohedral R3m phase before any strain), at 0.30 Å. That is no close fit.", "energies": {"about": "The film's energy over that of its crystal and the gases, for the area of its two faces, so it's their mean. The cell takes up 16 HF and gives off 8 H2O, as free molecules at 0 K.", "surface_energy_J_per_m2": {"r²SCAN+rVV10": -1.041, "r²SCAN": -1.243, "PBEsol": -1.004, "LDA": -1.112, "one-shot HSE06": -1.127}, "the_compound's_usual_phase": "monoclinic (P2₁/c)", "the_film's_energy_over_that_phase's_crystal_and_the_gases_meV_per_cation": {"r²SCAN+rVV10": -162.8, "r²SCAN": -199.3, "PBEsol": -145.3, "LDA": -195.7, "one-shot HSE06": -159.0}, "its_own_crystal's_part_of_that_meV_per_cation": {"r²SCAN+rVV10": 127.8, "r²SCAN": 147.5, "PBEsol": 134.8, "LDA": 114.6, "one-shot HSE06": 155.5}, "coverage": "8.95 × (O replaced by 2 F) per nm²", "energy_of_the_change_from_the_bare_film_eV": {"for": "each (O replaced by 2 F)", "r²SCAN+rVV10": -1.812, "r²SCAN": -1.785, "PBEsol": -1.566, "LDA": -1.806, "one-shot HSE06": -1.625, "methods_agree_on_the_sign": "yes"}}, "r²SCAN+rVV10_stress": {"about": "The film's stress beyond its crystal's, as the mean of its two faces. It's positive where a face would shrink, and x is along the cell's first axis.", "surface_stress_N_per_m": {"xx": -1.63, "yy": -3.23, "xy": -0.88}}, "levels_eV": {"the_top's_vacuum_over_the_bottom's": {"r²SCAN+rVV10": 0.0, "r²SCAN": 0.0, "PBEsol": 0.0, "LDA": 0.0}, "about_the_edges": "Against the vacuum beside each face. The film's own edges are its last filled and first empty levels, wherever in the film they lie. The crystal's edges are those of the bulk, placed by the mean potential at the middle layers' cations, so they leave out surface states and confinement.", "the_film's_own_edges": {"r²SCAN+rVV10": {"top": {"ionisation_energy": 9.15, "electron_affinity": 3.79}, "bottom": {"ionisation_energy": 9.15, "electron_affinity": 3.79}, "gap": 5.36}, "one-shot HSE06": {"top": {"ionisation_energy": 9.88, "electron_affinity": 3.31}, "bottom": {"ionisation_energy": 9.89, "electron_affinity": 3.31}, "gap": 6.58}}, "the_crystal's_edges": {"r²SCAN+rVV10": {"top": {"ionisation_energy": 9.12, "electron_affinity": 3.94}, "bottom": {"ionisation_energy": 9.12, "electron_affinity": 3.94}, "gap": 5.18}, "one-shot HSE06": {"top": {"ionisation_energy": 9.82, "electron_affinity": 3.48}, "bottom": {"ionisation_energy": 9.83, "electron_affinity": 3.48}, "gap": 6.35}}, "change_in_the_crystal's_ionisation_energy_from_the_bare_film_as_the_faces'_mean": {"r²SCAN+rVV10": 1.44, "one-shot HSE06": 1.45, "methods_agree_on_the_sign": "yes"}}, "r²SCAN+rVV10_structure": {"about": "Coordinations are Hoppe's effective ones, with their weighted bond lengths. An anion's charge is Bader's, with its hydrogens'. A face's anions are those down to 1.2 Å under its outer layer of cations.", "space_group_within_0.05_A": "P-1", "its_cut_leaves_two_like_faces": true, "the_crystal": {"coordination": 6.8, "bond_A": 2.143, "bader_charge_e": 2.68, "anions": ["8 O on 4 cations at 2.21 Å, -1.34 e"]}, "layers_of_cations_from_the_top": {"coordination": [6.3, 6.8, 6.9, 6.8, 6.3], "bond_A": [2.066, 2.133, 2.148, 2.133, 2.066], "bader_charge_e": [2.72, 2.68, 2.68, 2.68, 2.72]}, "each_face's_anions_and_any_foreign_ones_inside": {"top": ["2 F on 1 cation at 1.89 Å, -0.67 e", "5 F on 2 cations at 2.12 Å, -0.74 e", "1 F on 3 cations at 2.17 Å, -0.77 e", "3 O on 3 cations at 2.08 Å, -1.27 e", "1 O on 4 cations at 2.20 Å, -1.32 e"], "bottom": ["2 F on 1 cation at 1.89 Å, -0.67 e", "5 F on 2 cations at 2.12 Å, -0.74 e", "1 F on 3 cations at 2.17 Å, -0.77 e", "3 O on 3 cations at 2.08 Å, -1.27 e", "1 O on 4 cations at 2.20 Å, -1.32 e"]}, "cell_A": [[7.131, 0.0, 0.0], [3.565, 6.269, 0.0], [0.0, 0.0, 31.9]], "fractional_positions": {"F": "0.5472 0.1050 0.7808; 0.0315 0.7246 0.7681; 0.1370 0.2644 0.7607; 0.6542 0.7522 0.7338; 0.2503 0.9634 0.7048; 0.7211 0.0593 0.7015; 0.8647 0.3758 0.6965; 0.9737 0.0701 0.6459; 0.6144 0.2559 0.3541; 0.7233 0.9500 0.3035; 0.8668 0.2668 0.2985; 0.3376 0.3628 0.2952; 0.9335 0.5738 0.2661; 0.4509 0.0617 0.2393; 0.5561 0.6017 0.2318; 0.0410 0.2206 0.2192", "Hf": "0.9867 0.5508 0.7298; 0.4418 0.0839 0.7277; 0.2858 0.4312 0.6412; 0.3119 0.8860 0.6388; 0.7717 0.9279 0.6365; 0.7710 0.4201 0.6346; 0.1216 0.2543 0.5484; 0.1250 0.7433 0.5455; 0.6208 0.7587 0.5449; 0.6224 0.2439 0.5444; 0.9658 0.0822 0.4555; 0.9675 0.5673 0.4551; 0.4632 0.5828 0.4545; 0.4666 0.0717 0.4516; 0.8170 0.9061 0.3654; 0.8163 0.3981 0.3635; 0.2761 0.4401 0.3612; 0.3022 0.8948 0.3588; 0.1461 0.2421 0.2723; 0.6011 0.7752 0.2701", "O": "0.2911 0.3835 0.7046; 0.9579 0.6682 0.6716; 0.4621 0.5958 0.6611; 0.4555 0.0583 0.6554; 0.6055 0.2665 0.6183; 0.0834 0.3345 0.6172; 0.6532 0.7246 0.6118; 0.1427 0.7237 0.6099; 0.2863 0.9564 0.5755; 0.7778 0.9449 0.5717; 0.7963 0.3850 0.5656; 0.3075 0.3931 0.5614; 0.9407 0.6084 0.5276; 0.4418 0.6238 0.5263; 0.9798 0.0480 0.5195; 0.4766 0.0505 0.5175; 0.1114 0.2756 0.4825; 0.6080 0.2781 0.4805; 0.1463 0.7023 0.4737; 0.6476 0.7177 0.4724; 0.2806 0.9330 0.4386; 0.7919 0.9411 0.4343; 0.8102 0.3812 0.4283; 0.3015 0.3696 0.4244; 0.4453 0.6023 0.3901; 0.9348 0.6014 0.3882; 0.5047 0.9915 0.3828; 0.9826 0.0596 0.3817; 0.1326 0.2677 0.3445; 0.1259 0.7303 0.3389; 0.6299 0.6577 0.3283; 0.2968 0.9426 0.2954"}}, "notes_on_the_results": {"doubts": ["Any faces with which it leaves its phase are passed over, so its faces needn't be those that it has at other thicknesses.", "It lies on another cut of the crystal than the one that breaks the fewest bonds, on which it ended higher or left its phase. Like films may lie on either cut, and a difference between them can be mainly due to that.", "The bare film that its change counts from lies on another cut of the crystal, so that change includes rearranging the film from one cut to the other.", "The bare film that its change counts from is only metastable, 0.09 J/m² over one that has left the phase, in r²SCAN+rVV10.", "No barrier towards the lower film was calculated, so this one may only rest on a shoulder on the way there."]}, "run_times": ["a crystal's r²SCAN+rVV10 relaxation in VASP, with steps from PET-MAD, 6 runs (12 atoms): 264 to 519 s each on 8 vCPUs (AMD EPYC).", "a search of the faces with the learned potential PET-MAD, 7 runs (60 to 68 atoms): 212 to 658 s each on 16 vCPUs (AMD EPYC, Intel Xeon).", "a film's r²SCAN+rVV10 relaxation in VASP, with steps from PET-MAD, 20 runs (60 to 68 atoms): 635 to 2,960 s each on 16 vCPUs (AMD EPYC, Intel Xeon).", "relaxations with the learned potential PET-MAD, 8 runs (60 to 68 atoms): 51 to 168 s each on 8 vCPUs (AMD EPYC, Intel Xeon).", "a film's single points in VASP, in r²SCAN+rVV10, r²SCAN, PBEsol and the LDA, with Bader's charges by critic2, 2 runs (60 to 68 atoms): 1,176 to 1,219 s each on 16 vCPUs (AMD EPYC, Intel Xeon).", "a film's one-shot HSE06 single point in VASP, after one in r²SCAN+rVV10 (68 atoms): 1,396 s on 32 vCPUs (AMD EPYC).", "a crystal's single points in VASP, in r²SCAN+rVV10, r²SCAN, PBEsol and the LDA, with Bader's charges by critic2, 2 runs (12 atoms): 244 to 288 s each on 8 vCPUs (AMD EPYC).", "a crystal's one-shot HSE06 single point in VASP, after one in r²SCAN+rVV10, 3 runs (12 atoms): 135 to 234 s each on 8 vCPUs (AMD EPYC).", "a crystal's r²SCAN+rVV10 relaxation in VASP, with steps from PET-MAD, 3 runs (12 to 24 atoms): 415 to 482 s each on 16 vCPUs (AMD EPYC).", "a crystal's single points in VASP, in r²SCAN+rVV10, r²SCAN, PBEsol and the LDA, with Bader's charges by critic2 (12 atoms): 176 s on 16 vCPUs (AMD EPYC).", "a film's one-shot HSE06 single point in VASP, after one in r²SCAN+rVV10 (60 atoms): 1,180 s on 16 vCPUs (AMD EPYC).", "a molecule's r²SCAN+rVV10 relaxation in VASP, and its single points in the other functionals, 2 runs (2 to 3 atoms): 457 to 496 s each on 16 vCPUs (AMD EPYC)."]}